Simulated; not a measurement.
{"material": "amorphous Ti₀.₆Nb₀.₄O₂.₂ on InGaAs₂", "family": "amorphous insulators on silicon, germanium and other cubic channels", "design": {"channel": "InGaAs2", "host": "Ti", "guest": "Nb", "share": 0.4, "nitrogen": 0}, "what": "band alignment of amorphous Ti₀.₆Nb₀.₄O₂.₂ and InGaAs₂(001), as the mean of 10 stacks", "method": "A stack is periodic, with two abrupt interfaces on InGaAs₂(001), and has no native oxide, interlayer, hydrogen or fixed charge. Both of the channel's faces end in Ga and In. The insulator has just enough extra anions to take the electrons of the faces' cut bonds. The channel is an unstrained, ordered cell of eight atoms, and not a random alloy. The insulator was melted and quenched between the faces by the learned potential PET-MAD, with every mass set to 25 u, under restraints that keep the channel whole, its back bonds free of anions, the anions apart and the film unpolarised. Then r²SCAN relaxed it for up to about eight steps at one k-point, with the channel's inner planes held, and lined up the two sides by the potentials at their atoms. The insulator's edges are medians over 6 cells of the glass alone, which PET-MAD quenched and r²SCAN relaxed. They are from PBE0 with 1/ε∞ of exact exchange, in one snapshot of PET-MAD's zero-point and 300 K vibrations. The channel's edges are HSE06's at r²SCAN's lattice, with the valence edge raised as spin–orbit coupling raises r²SCAN's. The code is our DFT code, but for the channel's lattice and spin–orbit shift and the glass's ε∞, which are VASP's. The optical permittivity is from r²SCAN in VASP.", "check_against_measurements": {"summary": "This method failed its check, against internal photoemission from one group on 12 channels and photoemission from seven groups on silicon. Between channels, a change in the insulator's conduction edge over the channel's valence edge was 0.68 eV off (root mean square), where 0.5 was allowed and predicting no change gives 0.70. A change of insulator was 0.69 eV off for electrons, against 0.64, and 0.87 for holes, against 0.92. Without silica, both were about twice as far off as predicting no change. Against internal photoemission, the conduction edges of insulators other than silica lay 0.5 eV too low on silicon, on average, and 0.5 eV too high on germanium. Barriers for holes were 0.7 eV too high on average, and Al₂O₃'s and HfO₂'s on silicon 0.9 to 2.3 eV too high. Nine of the alloy channels weren't compared, SiGe among them. The channel's gap, which the barrier for electrons subtracts, is unchecked, as are the density, the permittivity and the bonds.", "properties": {}}, "caveats": ["The potential feels no long-range field, and it sets where the ions near the interface end up, and so the interface's dipole. Melting eight pairs again in r²SCAN moved their mean barriers by up to 0.7 eV, and the standard errors leave that out.", "A stack has a gap if r²SCAN gives it over 0.3 eV at its one k-point. The others are averaged in, and the mean is unsound if they are the majority.", "By our own rule, a cell is partly crystallised if its cations' strongest Bragg peak is over half a perfect crystal's. Glassy ones have 0.15 to 0.4 of it, and some lie between.", "The hybrid's gaps of these glasses can miss those of real films by about 2 eV either way. Silica's is 9.9 eV against a measured 8.9 (Afanas'ev and Stesmans, 2000)."], "percent_of_stacks_with_a_gap": 100.0, "channel_gap_ev": 0.52, "values": {"electron_barrier_ev": 1.382, "hole_barrier_ev": 3.1, "insulator_gap_ev": 5.002, "density_g_cm3": 3.293, "optical_permittivity": 4.03}, "standard_errors_of_sampling": {"electron_barrier_ev": 0.066, "hole_barrier_ev": 0.094, "insulator_gap_ev": 0.082, "density_g_cm3": 0.051, "optical_permittivity": 0.085}, "standard_deviation_between_stacks_ev": 0.196, "with_the_glass_edges_from": {"r2scan": {"electron_barrier_ev": 0.682, "hole_barrier_ev": 2.179}, "hse06": {"electron_barrier_ev": 1.15, "hole_barrier_ev": 2.859}, "dielectric_dependent_pbe0_at_rest": {"electron_barrier_ev": 1.483, "hole_barrier_ev": 3.237}}, "partly_crystallised_but_counted_with_the_rest": {"stacks": "0 of 10", "cells_of_the_glass": "0 of 6"}, "definitions": "The barrier for holes is the channel's valence edge less the insulator's, and that for electrons is the insulator's conduction edge less the channel's. By our own rule, the glass's valence edge passes over one filled level for every 20 anions, which in oxides usually puts it 0.2 to 0.7 eV under the highest, and with nitrogen can put it further. Its conduction edge passes over up to as many empty levels that are spread over fewer than ten atoms.", "run_times": ["r²SCAN and HSE06 on the channel's crystal in our DFT code (8 atoms): 279 s on 16 vCPUs (AMD EPYC).", "melt, quench and vibrations of the glass with PET-MAD, 6 runs (96 atoms): 1,550 to 1,651 s each on 4 vCPUs (AMD EPYC).", "r²SCAN relaxation of the glass in our DFT code, 6 runs (96 atoms): 234 to 542 s each on 16 vCPUs (AMD EPYC).", "levels of the glass in our DFT code, once with HSE06 and twice with dielectric-dependent PBE0, 6 runs (96 atoms): 279 to 1,022 s each on 16 vCPUs (AMD EPYC, Intel Xeon).", "melt and quench of the insulator on the channel with PET-MAD, 10 runs (244 atoms): 596 to 1,836 s each on 16 vCPUs (AMD EPYC, Intel Xeon).", "r²SCAN relaxation of the stack in our DFT code, 10 runs (244 atoms): 278 to 617 s each on 16 vCPUs (AMD EPYC, Intel Xeon)."]}